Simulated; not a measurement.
{"formula": "C28H26Mn2N4O10", "space_group": "P-1", "property": "magnetic ordering temperature, exchange couplings and magnons", "method": {"name": "r²SCAN+rVV10 fit to collinear orders' energies, with a classical Monte Carlo", "program": "The DFT code and UppASD 6.0.2", "known_error": "On insulators in our tests, it came within a quarter of the measured ordering temperature for 8 of 17, and was mostly too high."}, "notes": ["These values belong to the calculated collinear order, which may well not be the real one, and another order would have others.", "The couplings are from the energies of collinear orders, with the relaxed crystal held. 18 runs were made, in cells of up to 140 atoms. The k-meshes have 8 to 18 points.", "The model leaves out anisotropy, which can hold a collinear order against a small gain.", "The Curie–Weiss temperature is much rougher than an ordering temperature, and can have the wrong sign where couplings compete.", "A coupling's neighbours are the number of such pairs that an atom of its first site has, on average.", "With the same couplings, quantum spins S would have mean-field and Curie–Weiss temperatures (S + 1)/S times as large as these classical ones.", "For Cr, Mn, Fe and Ni, r²SCAN's couplings are about 1.2 to 2.2 times too strong (judging by Alaei et al., arXiv:2504.15764). Classical spins order too low, which partly hides that in the temperature.", "The remaining notes are on the crystal's structure and ground state.", "Without a U, the gap in r²SCAN+rVV10 of a compound with moments on an open d shell can be several times too narrow.", "r²SCAN+rVV10 can choose the wrong magnetic order, or give one to a crystal that really has none."], "caution": "Some of these results are doubtful; see the notes after them.", "values": {"curie_temperature_K": null, "mean_field_temperature_K": null, "curie_weiss_temperature_K": 1.1, "model_keeps_the_order": false, "magnon_bandwidth_meV": null, "mean_spins_with_what_they_induce_μB": {"Mn": 5.0}, "chief_couplings": [{"pair": "Mn–Mn", "distance_Å": 5.12, "neighbours": 1, "J_meV": -0.03}, {"pair": "Mn–Mn", "distance_Å": 6.25, "neighbours": 1, "J_meV": 0.34}, {"pair": "Mn–Mn", "distance_Å": 7.84, "neighbours": 1, "J_meV": -0.01}, {"pair": "Mn–Mn", "distance_Å": 7.92, "neighbours": 1, "J_meV": -0.02}, {"pair": "Mn–Mn", "distance_Å": 7.94, "neighbours": 1, "J_meV": 0.0}, {"pair": "Mn–Mn", "distance_Å": 9.05, "neighbours": 1, "J_meV": -0.01}]}, "structure": {"cell": {"a": 7.525, "b": 9.782, "c": 10.409, "alpha": 77.48, "beta": 67.97, "gamma": 67.88}, "sites": [["N", "2i", 0.1022, 0.0763, 0.1817], ["N", "2i", 0.3926, 0.8396, 0.0638], ["H", "2i", 0.0795, 0.8169, 0.6404], ["H", "2i", 0.167, 0.5847, 0.025], ["H", "2i", 0.1004, 0.206, 0.8543], ["H", "2i", 0.1364, 0.4902, 0.6725], ["H", "2i", 0.1565, 0.3711, 0.4172], ["H", "2i", 0.1613, 0.0825, 0.4812], ["H", "2i", 0.265, 0.5933, 0.7641], ["H", "2i", 0.3081, 0.5081, 0.5052], ["H", "2i", 0.2925, 0.4149, 0.1644], ["H", "2i", 0.314, 0.0221, 0.7653], ["H", "2i", 0.38, 0.9517, 0.4539], ["H", "2i", 0.4337, 0.2091, 0.3266], ["H", "2i", 0.4127, 0.369, 0.9109], ["Mn", "2i", 0.2645, 0.8682, 0.2862], ["C", "2i", 0.0484, 0.6706, 0.3841], ["C", "2i", 0.0431, 0.8079, 0.7525], ["C", "2i", 0.091, 0.6779, 0.9655], ["C", "2i", 0.0743, 0.4236, 0.5145], ["C", "2i", 0.0603, 0.2031, 0.9657], ["C", "2i", 0.1445, 0.683, 0.822], ["C", "2i", 0.1542, 0.0809, 0.0425], ["C", "2i", 0.2216, 0.4371, 0.5754], ["C", "2i", 0.313, 0.9484, 0.9772], ["C", "2i", 0.3732, 0.2896, 0.6047], ["C", "2i", 0.3756, 0.934, 0.8355], ["C", "2i", 0.4017, 0.3102, 0.1265], ["C", "2i", 0.4809, 0.197, 0.2165], ["C", "2i", 0.4686, 0.2863, 0.987], ["O", "2i", 0.0502, 0.7815, 0.431], ["O", "2i", 0.1468, 0.6372, 0.2632], ["O", "2i", 0.2472, 0.9892, 0.4387], ["O", "2i", 0.389, 0.1772, 0.5564], ["O", "2i", 0.4755, 0.2912, 0.6776]], "relaxed_in": "r²SCAN+rVV10", "starting_structure": "a measured one from the Crystallography Open Database"}, "ground_state": {"method": "r²SCAN+rVV10", "program": "dft", "energy_above_hull_meV_per_atom": 168, "magnetic_order": "ferromagnetic", "kind_of_order_is_decided_in_this_method": false}, "notes_on_the_results": {"notes": ["They are fitted to E = −Σ J e·e over pairs of unit vectors, so a positive J favours parallel spins. There are 7 couplings, out to 9.1 Å, which take in those of longer bonds. Of the couplings, 1 is too small to tell from none, and taken as none. The fit misses the energies by 0.00 meV per spin, where those energies span 0.38 meV per spin. One of the orders lies 0.06 meV per spin below the calculated order.", "All of one atom's couplings add up to: Mn +0.27 meV.", "Cooled in UppASD, the model ends in another collinear order, 0.06 meV per spin below this order. That gain is 29.7% of the cooled state's energy. In that state the Mn–Mn pairs at 5.12 Å that are parallel in this order have a mean cosine of −1.00, and the Mn–Mn pairs at 7.92 Å that are parallel in this order have a mean cosine of −1.00.", "In a classical Monte Carlo (UppASD) the cooled state orders at 0.21 K, against 1.5 K in mean field. Since that state isn't the collinear order that was calculated, neither of its temperatures is given as a value.", "The remaining notes are on the crystal's structure and ground state.", "The magnetic order is undecided, since the lowest states are too close to rank with confidence."]}, "run_times": {"this_property": ["r²SCAN+rVV10 single point, 18 runs (spin-polarised): from 18 s (70 atoms, 18 k-points) to 44 s (140 atoms, 12 k-points) on 16 vCPUs (AMD EPYC), summing to 10 min.", "UppASD, classical Heisenberg Monte Carlo temperature scan with the model's ground state (2 spins and 6 couplings per cell, supercells of some thousands of spins): 23 s on 16 vCPUs (AMD EPYC).", "Together these used 2.8 vCPU-hours."]}}